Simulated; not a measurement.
{"formula": "Co2Pt2O7", "space_group": "Fd-3m", "property": "magnetic ordering temperature, exchange couplings and magnons", "method": {"name": "r²SCAN linear response, with a classical Monte Carlo", "program": "The DFT code and UppASD 6.0.2"}, "notes": ["The spins are turned slightly, with all the electrons free to relax, and the energy is mapped on E = −Σ J e·e over pairs of unit vectors, so a positive J favours parallel spins.", "The response leaves out the U with which the crystal was relaxed.", "The Curie–Weiss temperature is much rougher than an ordering temperature, and can have the wrong sign where couplings compete.", "A coupling's neighbours are the number of such pairs that an atom of its first site has, on average.", "An element's sites are numbered as they come in the structure.", "The values leave out spin–orbit coupling.", "The remaining notes are on the crystal's structure and ground state.", "r²SCAN+U can choose the wrong magnetic order, or give one to a crystal that really has none."], "caution": "Some of these results are doubtful; see the notes after them.", "values": {"curie_temperature_K": 188, "mean_field_temperature_K": 219, "curie_weiss_temperature_K": 219, "model_keeps_the_order": true, "magnon_bandwidth_meV": 68, "spin_wave_stiffness_meV_Å2": 273, "exchange_stiffness_pJ_per_m": 3.8, "mean_spins_with_what_they_induce_μB": {"Co": 2.0}, "chief_couplings": [{"pair": "Co–Co", "distance_Å": 3.43, "neighbours": 6, "J_meV": 5.18}, {"pair": "Co–Co", "distance_Å": 5.95, "neighbours": 12, "J_meV": 1.13}, {"pair": "Co–Co", "distance_Å": 6.87, "neighbours": 6, "J_meV": 1.01}, {"pair": "Co–Co", "distance_Å": 6.87, "neighbours": 6, "J_meV": 0.24}, {"pair": "Co–Co", "distance_Å": 7.68, "neighbours": 12, "J_meV": 0.1}]}, "structure": {"origin_choice": 2, "cell": {"a": 9.71}, "sites": [["Co", "16c", 0, 0, 0], ["Pt", "16d", 0.5, 0.5, 0.5], ["O", "8a", 0.125, 0.125, 0.125], ["O", "48f", 0.4022, 0.125, 0.125]], "relaxed_in": "r²SCAN+U (U = 2.3 eV on Co)", "starting_structure": "a calculated one from the Alexandria database"}, "ground_state": {"method": "r²SCAN+U", "program": "dft", "energy_above_hull_meV_per_atom": 97, "magnetic_order": "ferromagnetic"}, "notes_on_the_results": {"notes": ["An oxide or a halide without a gap is often a false metal, whose couplings can be far from the real crystal's.", "In this calculation it is a metal. The moments on Pt (0.11 μB) and O1 (0.23 μB) count as induced, and not as spins. Induced moments are by Hirshfeld's partitioning.", "All of one atom's couplings add up to: Co +56.5 meV. The model fades them out between 12 and 24 Å, and each sum is of the faded ones, though the chief couplings are given whole.", "In the model this order is stable against every small turn, so no spiral, canting or other order lies lower.", "The magnons are from linear spin-wave theory without anisotropy. The higher magnons would be broadened by the electrons' spin flips.", "The response is on a k-mesh of 343 points, with a smearing of 0.1 eV.", "A metal's distant couplings converge slowly. In our test on 142 metals of up to 16 atoms, by the force theorem, a k-mesh 1.5 times as fine, with the couplings faded out by 36 Å, changed the mean-field temperature by a median 1%. It changed those stiffnesses and magnon speeds that we would give as values by a median 3%, and one in ten by over 14%, and it reversed the order's stability against small turns in 9 of the metals.", "The remaining notes are on the crystal's structure and ground state.", "The Co ions lie on a symmetry axis and, by a rough count from the net moment, may have their d level partly filled, and no run started from a Jahn–Teller distortion that alternates from ion to ion. So r²SCAN+U could have missed a gap that needs such a distortion, or an order of the orbitals or charges.", "The crystal comes out as a metal with its U, which suits insulators: a U favours moments, and an order of charges or orbitals that would open a gap can be missed."]}, "run_times": {"this_property": ["r²SCAN single point (22 atoms, 4×4×4 k-mesh, spin-polarised, light settings): 18 s on 4 vCPUs (AMD EPYC).", "r²SCAN single point with exchange couplings (22 atoms, 7×7×7 k-mesh, spin-polarised): 13 min on 8 vCPUs (Intel Xeon).", "UppASD, classical Heisenberg Monte Carlo temperature scan with the model's ground state and spin waves (4 spins and 1,996 couplings per cell, supercells of some thousands of spins): 4.8 min on 2 vCPUs (AMD EPYC).", "Together these used 1.9 vCPU-hours."]}}